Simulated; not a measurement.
{"formula": "BaAgScSe3", "space_group": "P2_1/m", "property": "point defect", "of": {"defect": "Ba on Ag's site"}, "method": {"name": "HSE06 supercell at one k-point, with the atoms held where r²SCAN+rVV10 left them after a search in PBEsol, and corrected for its size", "program": "VASP 6.6.1, with our DFT code for the band gap and the permittivities, and pydefect 0.10.1 for the correction"}, "notes": ["Charges from +1 to −1 were calculated, in a supercell of 48 atoms whose images lie 10.5 Å apart. There, at one mean-value k-point, away from Γ, VASP relaxed ten defect structures with PBEsol, and then, with r²SCAN+rVV10, the best at each charge that the defect held. A relaxation stops, often at its first step in the second functional, once it is predicted to gain under 4 meV more in the first or 8 meV in the second, and that gain is counted. One that runs out of steps may have up to 50 meV left. The size correction (after Kumagai and Oba) uses a static permittivity of 13.0 to 18.9 by axis.", "Only the nearest neighbours are listed, so longer bonds may be left out.", "A shallow level's depth isn't the hybrid's own, since the model takes its mass and permittivity from the study in r²SCAN.", "The remaining notes are on the crystal's structure and ground state.", "r²SCAN+rVV10 puts Cu's and Ag's filled d levels too high, so such a compound's gap is typically 0.6 to 1.1 eV too narrow, and can close."], "caution": "Some of these results are doubtful; see the notes after them.", "values": {"host_band_gap_eV": 1.41, "stable_charges": [1, 0], "transition_levels": [{"charges": "+1/0", "above_valence_band_eV": 1.39, "below_conduction_band_eV": 0.03, "kind": "shallow donor"}]}, "structure": {"cell": {"a": 8.223, "b": 4.133, "c": 9.457, "beta": 107.6}, "sites": [["Ag", "2e", 0.0871, 0.25, 0.0933], ["Ba", "2e", 0.2249, 0.25, 0.7607], ["Sc", "2e", 0.6813, 0.25, 0.6533], ["Se", "2e", 0.1038, 0.25, 0.3732], ["Se", "2e", 0.544, 0.25, 0.3568], ["Se", "2e", 0.7278, 0.25, 0.9533]], "relaxed_in": "r²SCAN+rVV10", "starting_structure": "a calculated one from the Alexandria database"}, "ground_state": {"method": "r²SCAN+rVV10", "program": "our DFT code", "energy_above_hull_meV_per_atom": 0, "magnetic_order": "none"}, "notes_on_the_results": {"notes": ["VASP then ran HSE06 on two of the defect's structures and on the perfect cell, with the atoms held. Those are the states that were stable in r²SCAN or might become so, and the hybrid hasn't tested any other charge. The valence-band top is the perfect cell's highest level, moved by r²SCAN's step from its k-point to the true top, and the gap of 1.4 eV is HSE06's by our DFT code.", "As the Fermi level rises through the gap, the defect's charge goes from +1 to 0. (+1/0) is shallow: no deeper state of its electron was found, and a hydrogen-like model with a calculated band mass of 0.52 free-electron masses binds it by roughly 0.026 eV. No negative state was found to be stable in the gap.", "Counting from the valence-band top, the study from r²SCAN+rVV10's energies, in the same gap, has (+1/0) shallow, about 0.026 eV from the conduction-band bottom by a hydrogen-like model.", "At a charge of +1, it has 6 Se at 3.09 to 3.63 Å, 2 Ag at 3.17 Å and 1 Ba at 3.43 Å, where Ag had 4 Se at 2.61 to 2.85 Å and 2 Ag at 2.81 Å, and lies 0.9 Å off the site, and 2 Ag atoms have moved 1.6 Å off their sites.", "In HSE06 some of the charge is in a band at a charge of 0, so that state is left out.", "At a charge of −1 the extra electrons spread widely from each of the search's usual starting structures that settled in PBEsol, whose conduction band lies too low. So four distorted starting structures were relaxed again at a k-point where that band lies 0.34 eV higher. None gave a settled structure with those electrons localised in the gap. A DX centre isn't ruled out.", "These further numbers aren't settled. A state at a charge of 0 isn't counted, since some of the charge is in a band. If it is counted, then by HSE06's own states, at +1 and 0, (+1/0) lies 0.22 eV inside the conduction band. The energy of so spread an electron depends on the cell. At its one k-point, the perfect crystal's lowest empty level lies 0.45 eV above the conduction-band bottom, and the electron gains up to 0.11 eV by exchange with itself.", "Another form of this crystal is 4 meV per atom lower, so this one may be unstable to a distortion that this supercell can't hold."], "on_the_method": {"known_error": "This sort of defect wasn't checked systematically, but donors' levels deeper than 0.1 eV were 0.3 eV from measured ones on average, and anion vacancies' 0.5 eV."}}, "run_times": {"this_property": ["Our DFT code, r²SCAN single point, 2 runs (12 atoms): 12 s (36 k-points) and 22 s (120 k-points) on 4 vCPUs (AMD EPYC).", "Our DFT code, r²SCAN single point with band energies (12 atoms, 80 k-points, bands at 141 k-points): 20 s on 16 vCPUs (AMD EPYC).", "Our DFT code, r²SCAN single point with band energies (12 atoms, 80 k-points, bands at 21 k-points): 25 s on 4 vCPUs (AMD EPYC).", "Our DFT code, HSE06 single point with band energies (12 atoms, 48 k-points, bands at 1 k-point): 3.1 min on 16 vCPUs (AMD EPYC).", "Our DFT code, r²SCAN single point with band energies (12 atoms, 70 k-points, bands at 4 k-points): 17 s on 4 vCPUs (AMD EPYC).", "Our DFT code, r²SCAN DFPT Γ-point phonons, permittivity and Born charges with their ground state (12 atoms, 80 k-points, further k-points of its own for the field's response): 2.4 min on 16 vCPUs (AMD EPYC).", "pydefect, finite-size charge corrections, 10 runs: 2 s each on 4 vCPUs (AMD EPYC), summing to 20 s.", "Its runs, timed or not, include those on the perfect crystal, and the semilocal search for the defect's structures."]}}